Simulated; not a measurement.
{"formula": "V6WRe", "space_group": "P4/mmm", "property": "magnetic ground state among collinear orders", "method": {"name": "r²SCAN", "program": "dft", "known_error": "On metals of V to Ni other than oxides and halides in our tests, it told rightly whether a magnet has a net moment or is an antiferromagnet in 82 of 96, made strong magnets' net moments 14% too large on average, and gave moments to 13 of 22 that have no magnetic order. Its competing phases and elements may have used any of our builds. Put on one zero, their energies agreed within 0.13 meV per atom in nine of ten, but about one magnetic run in fifty ended in another state."}, "notes": ["The moments are spins alone, and a site's is that within a sphere whose radius is about 0.4 of its atom's shortest bond.", "A label such as V1 counts that element's sites, in the structure's order.", "The values with spin–orbit coupling rest on a further run, with no atom moved and the spins started along c. All the others leave it out.", "Plain r²SCAN's moments in the antiferromagnetic metals that we tested were about right where the measured ones are large, but 1 to 2 μB too high where those are about 2 μB or less. Plain r²SCAN also gives moments, small or large, to many metals that have no magnetic order."], "caution": "Some of these results are doubtful; see the notes after them.", "values": {"magnetic_order": "antiferromagnetic", "kind_of_order_is_decided_in_this_method": true, "net_moment_μB_per_formula_unit": 0.0, "site_moments_μB": {"V1": [0.57, -0.57]}, "with_spin_orbit": {"sizes_of_spin_moments_μB": {"V": {"from": 0.0, "to": 0.49}}}, "without_it_on_the_same_k_points": {"sizes_of_spin_moments_μB": {"V": {"from": 0.0, "to": 0.42}}}, "list_of_orders": [{"order": "no moments", "energy_meV_per_magnetic_atom": 0}, {"order": "the ground state's order (spins opposed in 1/3 of the V1–V1 pairs at 6.02 Å)", "energy_meV_per_magnetic_atom": 0.3}]}, "structure": {"cell": {"a": 4.262, "c": 6.027}, "sites": [["V", "1a", 0, 0, 0], ["V", "1d", 0.5, 0.5, 0.5], ["V", "4i", 0, 0.5, 0.2472], ["W", "1b", 0, 0, 0.5], ["Re", "1c", 0.5, 0.5, 0]], "relaxed_in": "r²SCAN", "starting_structure": "a calculated one from the Open Quantum Materials Database"}, "ground_state": {"method": "r²SCAN", "program": "dft", "energy_above_hull_meV_per_atom": 9}, "notes_on_the_results": {"notes": ["By their coarse meshes of k-points, the list's energies can be several meV off.", "Spins are parallel out to 4.26 Å, and opposed in 1/3 of the V1–V1 pairs at 6.03 Å and in all at 7.38 Å. The spins form alternating (001) layers, 6.0 Å apart. Only some starts reach its moments, and DFT often gives such a metal moments that the real one lacks, so this one's may not be real.", "This is the lowest state found from ten collinear starts. The list's distances and energies, per magnetic atom, are from rougher runs with fewer k-points, on the structure relaxed from parallel spins. With the two compared states relaxed and with the full k-points, this state lies 4.8 meV per magnetic atom below the state without moments. The atoms that count as magnetic here are 1/6 of the V."]}}